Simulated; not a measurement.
{"formula": "CdAlAsSe", "space_group": "R3m", "property": "effective masses", "method": {"name": "r²SCAN+rVV10 without spin–orbit coupling or phonons, as the bare bands' conductivity masses, averaged over each edge's carriers at 300 K", "program": "The DFT code and BoltzTraP2 26.3.1", "known_error": "In our tests against HSE06 with spin–orbit coupling, r²SCAN's mean masses were 8% off for the electrons of 12 semiconductors and 13% off for the holes of nine, which were mostly too light."}, "notes": ["A carrier's mass is the harmonic mean over directions.", "The distance to the next band is the least at one k-point, among the states within 0.1 eV of the edge.", "Spin–orbit coupling splits a degenerate valence top, and can make the holes' density-of-states mass lighter.", "The remaining notes are on the crystal's structure and ground state.", "The gap in r²SCAN+rVV10 is typically 20 to 30% too narrow, by our tests."], "values": {"electron_mass_mₑ": 0.13, "electron_masses_by_direction_mₑ": {"in the ab plane": 0.13, "along c": 0.12}, "electron_density_of_states_mass_mₑ": 0.12, "effective_density_of_conduction_states_at_300_K_per_cm3": 1.1e+18, "conduction_bottom_at": "Γ", "distance_to_the_next_conduction_band_eV": 1.11, "hole_mass_mₑ": 0.54, "hole_masses_by_direction_mₑ": {"in the ab plane": 0.41, "along c": 1.4}, "hole_density_of_states_mass_mₑ": 1.4, "effective_density_of_valence_states_at_300_K_per_cm3": 4e+19, "valence_top_at": "Γ", "distance_to_the_next_valence_band_eV": 0.0}, "structure": {"cell": {"a": 4.104, "c": 20.662}, "sites": [["Cd", "3a", 0, 0, 0], ["Al", "3a", 0, 0, 0.4935], ["As", "3a", 0, 0, 0.1254], ["Se", "3a", 0, 0, 0.6106]], "relaxed_in": "r²SCAN+rVV10", "starting_structure": "a calculated one, made by putting other elements into a structure from the Materials Project or the Crystallography Open Database and relaxing it with the learned potential PET-OMat"}, "ground_state": {"method": "r²SCAN+rVV10", "program": "dft", "energy_above_hull_meV_per_atom": 11, "magnetic_order": "none"}, "notes_on_the_results": {"notes": ["Two bands meet at the valence top."]}, "run_times": {"this_property": ["r²SCAN+rVV10 single point with band energies, 6 runs (4 atoms, 108 k-points): from 7 s (bands at 58 k-points) to 39 s (bands at 256 k-points) on 4 vCPUs, summing to 2.2 min.", "BoltzTraP2, band interpolation and Boltzmann transport (4 atoms, 4 bands, 709 irreducible k-points): 29 s on 4 vCPUs (AMD EPYC).", "Together these used 11 vCPU-minutes."]}}